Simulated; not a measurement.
{"formula": "Cu2ZrTeSeS", "space_group": "C2/m", "property": "plasma frequency and Fermi velocity", "method": {"name": "r²SCAN", "program": "The DFT code and BoltzTraP2 26.3.1", "known_error": "In our tests on 28 metals, its plasma frequencies missed the measured ones by 13% in the median and were mostly too high, most of all in the magnets Fe and FeSn, at 1.7 and 2.6 times the measured."}, "notes": ["BoltzTraP2 interpolated the bands from 614 irreducible k-points. The sums over the Fermi surface are at 300 K, without spin–orbit coupling. The plasma frequency is Drude's, unscreened. All electrons are taken to have one mean free path λ, which isn't calculated. Correlations that make electrons heavier are left out.", "The remaining notes are on the crystal's structure and ground state.", "r²SCAN puts Cu's and Ag's filled d levels too high, so such a compound's gap is typically 0.6 to 1.1 eV too narrow, and can close."], "caution": "Some of these results are doubtful; see the notes after them.", "structure": {"cell": {"a": 19.135, "b": 3.895, "c": 6.87, "beta": 96}, "sites": [["Cu", "4i", 0.0445, 0, 0.1557], ["Cu", "4i", 0.289, 0, 0.5396], ["Zr", "4i", 0.3439, 0, 0.9464], ["Te", "4i", 0.4202, 0, 0.6184], ["Se", "4i", 0.0888, 0, 0.8446], ["S", "4i", 0.2448, 0, 0.219]], "relaxed_in": "r²SCAN", "starting_structure": "a calculated one from the Open Quantum Materials Database"}, "values": {"plasma_frequency_eV": 0.37, "rms_fermi_velocity_1e5_m_per_s": 1.66, "resistivity_times_mean_free_path_1e-16_ohm_m2": 661, "lowest_plasma_frequency_eV": 0.19, "highest_plasma_frequency_eV": 0.54, "resistivity_times_mean_free_path_along_best_axis_1e-16_ohm_m2": 337, "resistivity_times_mean_free_path_along_worst_axis_1e-16_ohm_m2": null}, "ground_state": {"method": "r²SCAN", "program": "dft", "energy_above_hull_meV_per_atom": 76, "magnetic_order": "none"}, "notes_on_the_results": {"notes": ["The plasma frequency is 0.54 eV along b, 0.27 at 13° from the normal to the bc plane and 0.19 at 13° from c, with a root mean square of 0.37. On their own k-mesh, these sums have 0.040 states per eV and atom at the Fermi level.", "The resistivity times λ is 337 × 10⁻¹⁶ Ω m² along b, 980 at 12° from the normal to the bc plane and 1800 at 12° from c, with a harmonic mean of 661. A product of over 999 isn't given as a value, since it is only rough, and the k-mesh's noise can make it far too low.", "A plasma frequency under 0.2 eV may be mostly the k-mesh's noise.", "In this method it has few carriers, whose number rests on a slight overlap of the bands, so these figures are only rough."]}, "run_times": {"this_property": ["r²SCAN single point with band energies, 5 runs (12 atoms, 200 k-points): from 7 s (bands at 82 k-points) to 40 s (bands at 614 k-points) on 16 vCPUs, summing to 2.2 min.", "BoltzTraP2, band interpolation and Boltzmann transport, 3 runs (12 atoms, 5 bands): from 2 s (82 irreducible k-points) to 3 s (614 irreducible k-points) on 4 vCPUs (AMD EPYC), summing to 7 s.", "Together these used 35 vCPU-minutes."]}}